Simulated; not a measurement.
{"material": "Tl(0001) on TiO₂(110) (brookite structure)", "family": "metal films on oxides and halides", "design": {"metal": "Tl(0001)", "substrate": "brookite-TiO2(110)"}, "interface": "Tl(0001) on TiO₂(110) (brookite structure)", "metal_structure": "hcp", "model": "A clean film on a clean face, at 0 K. It is strained to a common cell with at least six of its atoms to a layer, and never to a smaller one or a multiple of that, even where the two lattices match, so it usually meets the face at many different sites. The work of adhesion is the work to part them, or twice the metal's surface energy if that is less. The contact angle follows from it by the Young–Dupré equation.", "method": "r²SCAN+rVV10 with PAW at 450 eV, in the DFT code. The learned potential PET-MAD searched for the face's reconstruction and the film's placing, and DFT relaxed the lowest that it found, with the ceramic's lower half held and the film's outer layers rigid. There is no dipole correction. Each material's crystal and surface energy, and an insulator's band edges, were calculated once beforehand, and aren't among this design's timed runs.", "check_against_measurements": {"summary": "The work of adhesion was compared with published wetting, mostly read at second hand (Harding 1970, Ogino 1973, Li 1992, Gladkikh 2015, and others). Nearly all is of liquid drops, whose works were divided by 0.78, the median ratio of the liquids' measured tensions to the calculated surface energies. On 46 pairs, changes were 0.73 J/m² off, against 0.84 for predicting none, but changes of substrate alone were no better than predicting none, and Fe, Co and Ni on silica came out about 1 J/m² too low. So the least change is supported only for a change of metal. A single contact angle, fitted to all pairs, does better, at 0.60. Pairs that reacted in the laboratory were left out, though some are allowed here, such as Ti on MgO. The angle was not scored, and the height and the barrier are unchecked. Three pairs that were found later, on Y₂O₃ and BaTiO₃, were missed by 0.4 to 0.6 J/m², and leave those figures nearly as they are. Only 16 of the listed crystals were compared, so the rest are unchecked, as are films of Sb, Bi and compounds.", "properties": {"work of adhesion": {"bar": "missed, with an error in a change of 0.73 J/m² where at most 0.45 was allowed, and 73% of signs right where 80% were needed", "least_change_taken_as_resolved": "0.8 J/m²"}}, "failed": {"a work of adhesion's change between two substrates": "an error in a change of 0.68 J/m², against a bar of 0.45 and 0.60 for predicting no change"}}, "known_limit": "The work to part is the strained film's, while the metal's surface energy is the unstrained one. The contact angle, the cap on the work of adhesion and any interface energy therefore mix the two, and may be biased where the strain changes the film's area by over 5%, as it does in this cell. The size of that bias wasn't calculated.", "warnings": ["To fit the cell, the film is strained by over 7% in one direction, far more than a thick film would hold. The work to part is that strained film's, while the metal's surface energy, which sets the contact angle and caps the work of adhesion, is the unstrained one.", "A barrier below about 1 eV may be no barrier at all, since r²SCAN's Fermi level stops near its own conduction edge, which lies up to 0.8 eV below HSE06's.", "There is no Hubbard U, and no spin unless the metal is a magnet, so electrons that pass to the oxide's cations are poorly described."], "work_of_adhesion_J_per_m2": 0.61, "work_to_part_J_per_m2": 0.61, "work_to_part_before_sides_relax_J_per_m2": 0.74, "work_to_part_by_PET_MAD_J_per_m2": 0.46, "given_back_as_sides_relax_J_per_m2": {"film": 0.02, "ceramic": 0.11}, "contact_angle_degrees": 72, "metal_surface_energy_J_per_m2": 0.47, "ceramic_surface_energy_mean_of_both_faces_J_per_m2": 1.28, "first_layer_above_highest_ceramic_atom_angstrom": 2.2, "first_layer_to_nearest_ceramic_atom": {"Tl–Ti": {"least_angstrom": 3.53, "mean_angstrom": 3.68, "film_atoms": 6, "film_atoms_near_the_least": 5, "near_means_within_angstrom": 0.35}, "Tl–O": {"least_angstrom": 2.53, "mean_angstrom": 2.89, "film_atoms": 6, "film_atoms_near_the_least": 3, "near_means_within_angstrom": 0.35}}, "in_the_top_angstrom_of_a_cell_of_the_bare_face": "7 O and 2 Ti", "area_angstrom2": 57.2, "film_principal_strains": [0.0034, -0.0992], "angle_as_laid_between_film_shortest_in_plane_bond_and_face_shortest_repeat_degrees": 32.7, "k_mesh": [5, 3, 1], "electron_barrier_with_HSE06_edges_eV": 0.37, "ceramic_HSE06_gap_on_its_mesh_eV": 3.87, "barrier_range_over_the_middle_atoms_eV": 1.36, "barrier_definition": "The bulk's HSE06 conduction edge, lined up on the electrostatic potential at the slab's middle atoms, less the slab's r²SCAN+rVV10 Fermi level. The range is the span of those atoms' line-ups. That span is between single sites of a thin, relaxed slab, and isn't the mean's error. In 173 test designs the innermost atoms alone moved the mean by at most about 0.25 eV.", "bulk_HSE06_and_r2SCAN_edges_seconds_on_16_CPUs": 169, "crystals": ["TiO₂ is indexed in Pbca, with a = 5.121 Å, b = 9.170 Å, c = 5.443 Å, as DFT relaxed it. It started from the Crystallography Open Database's entry 9009087, which PET-MAD relaxed first."], "structure_relaxed_by_PET_MAD": {"cell_angstrom": [[0.0, 5.443, 0.0], [-10.503, 0.0, 0.0], [0.0, 0.0, 30.202]], "elements": ["Ti", "O", "O", "O", "Ti", "O", "O", "Ti", "O", "O", "O", "Ti", "Ti", "O", "O", "O", "Ti", "O", "O", "Ti", "O", "O", "O", "Ti", "Ti", "O", "O", "O", "Ti", "O", "O", "Ti", "O", "O", "O", "Ti", "Ti", "O", "O", "O", "Ti", "O", "O", "Ti", "O", "O", "O", "Ti", "Tl", "Tl", "Tl", "Tl", "Tl", "Tl", "Tl", "Tl", "Tl", "Tl", "Tl", "Tl", "Tl", "Tl", "Tl", "Tl", "Tl", "Tl", "Tl", "Tl", "Tl", "Tl", "Tl", "Tl"], "positions_angstrom": [[-10.172, 2.935, 6.616], [-6.05, 1.974, 5.5], [-0.985, 3.722, 5.784], [-8.752, 4.314, 5.97], [-4.798, 0.796, 6.253], [-8.629, 1.864, 6.11], [-3.241, 5.202, 6.058], [-7.122, 3.183, 6.277], [-3.63, 2.246, 6.528], [-0.433, 0.994, 6.458], [-6.075, 4.71, 6.454], [-1.69, 5.083, 6.922], [-9.16, 0.308, 7.065], [-5.045, 0.899, 8.089], [-10.273, 4.433, 7.96], [-7.306, 3.223, 8.161], [-3.476, 2.324, 8.275], [-7.833, 0.509, 8.415], [-1.94, 3.429, 8.383], [-6.151, 4.905, 8.569], [-2.271, 0.665, 8.569], [-9.879, 2.006, 8.496], [-4.76, 3.627, 8.73], [-0.387, 3.238, 9.452], [-8.133, 2.206, 9.537], [-3.766, 1.81, 10.282], [-9.143, 3.428, 10.547], [-6.247, 4.759, 10.463], [-2.365, 0.558, 10.391], [-6.585, 1.989, 10.648], [-0.701, 4.914, 10.622], [-5.058, 3.105, 10.711], [-1.2, 2.184, 10.86], [-8.748, 0.974, 11.053], [-3.464, 4.55, 10.92], [-9.873, 5.105, 11.919], [-6.835, 0.333, 12.052], [-2.478, 0.754, 12.64], [-8.066, 4.452, 12.601], [-4.888, 3.188, 12.477], [-1.416, 2.239, 12.724], [-5.32, 0.218, 13.025], [-10.372, 3.56, 12.951], [-3.73, 4.637, 12.738], [-10.279, 1.106, 13.047], [-7.559, 1.72, 13.272], [-2.468, 3.494, 13.544], [-8.888, 2.473, 12.369], [-3.534, 8.419, 16.154], [-1.79, 5.702, 16.03], [-6.987, 8.404, 15.608], [-5.279, 5.714, 15.869], [-10.52, 8.438, 16.16], [-8.801, 5.691, 15.752], [-3.563, 5.3, 19.038], [-1.796, 8.011, 19.098], [-7.056, 5.304, 18.882], [-5.342, 8.021, 19.063], [-10.53, 5.305, 19.01], [-8.759, 8.023, 18.987], [-3.567, 8.523, 21.944], [-1.816, 5.801, 21.944], [-7.068, 8.523, 21.944], [-5.317, 5.801, 21.944], [-10.568, 8.523, 21.944], [-8.818, 5.801, 21.944], [-3.567, 4.894, 24.702], [-1.816, 7.616, 24.702], [-7.068, 4.894, 24.702], [-5.317, 7.616, 24.702], [-10.568, 4.894, 24.702], [-8.818, 7.616, 24.702]]}, "structure_relaxed_by_DFT": {"cell_angstrom": [[0.0, 5.443, 0.0], [-10.503, 0.0, 0.0], [0.0, 0.0, 30.202]], "elements": ["Ti", "O", "O", "O", "Ti", "O", "O", "Ti", "O", "O", "O", "Ti", "Ti", "O", "O", "O", "Ti", "O", "O", "Ti", "O", "O", "O", "Ti", "Ti", "O", "O", "O", "Ti", "O", "O", "Ti", "O", "O", "O", "Ti", "Ti", "O", "O", "O", "Ti", "O", "O", "Ti", "O", "O", "O", "Ti", "Tl", "Tl", "Tl", "Tl", "Tl", "Tl", "Tl", "Tl", "Tl", "Tl", "Tl", "Tl", "Tl", "Tl", "Tl", "Tl", "Tl", "Tl", "Tl", "Tl", "Tl", "Tl", "Tl", "Tl"], "positions_angstrom": [[-10.172, 2.935, 6.616], [-6.05, 1.974, 5.5], [-0.985, 3.722, 5.784], [-8.752, 4.314, 5.97], [-4.798, 0.796, 6.253], [-8.629, 1.864, 6.11], [-3.241, 5.202, 6.058], [-7.122, 3.183, 6.277], [-3.63, 2.246, 6.528], [-0.433, 0.994, 6.458], [-6.075, 4.71, 6.454], [-1.69, 5.083, 6.922], [-9.16, 0.308, 7.065], [-5.045, 0.899, 8.089], [-10.273, 4.433, 7.96], [-7.306, 3.223, 8.161], [-3.476, 2.324, 8.275], [-7.833, 0.509, 8.415], [-1.94, 3.429, 8.383], [-6.151, 4.905, 8.569], [-2.271, 0.665, 8.569], [-9.879, 2.006, 8.496], [-4.76, 3.627, 8.73], [-0.387, 3.238, 9.452], [-8.133, 2.206, 9.537], [-3.745, 1.836, 10.277], [-9.159, 3.464, 10.521], [-6.257, 4.774, 10.434], [-2.356, 0.55, 10.415], [-6.553, 2.002, 10.607], [-0.728, 4.915, 10.602], [-5.042, 3.114, 10.723], [-1.178, 2.189, 10.848], [-8.744, 0.977, 10.996], [-3.499, 4.568, 10.911], [-9.842, 5.089, 11.876], [-6.842, 0.362, 12.008], [-2.495, 0.763, 12.588], [-8.059, 4.483, 12.584], [-4.93, 3.219, 12.497], [-1.417, 2.258, 12.734], [-5.324, 0.277, 12.988], [-10.396, 3.569, 12.945], [-3.753, 4.685, 12.732], [-10.278, 1.098, 12.997], [-7.555, 1.76, 13.191], [-2.493, 3.521, 13.507], [-8.941, 2.462, 12.307], [-3.304, 8.527, 16.014], [-1.535, 5.788, 15.701], [-6.688, 8.561, 15.142], [-5.09, 5.864, 15.823], [-10.282, 8.544, 15.866], [-8.531, 5.818, 15.705], [-3.443, 5.264, 18.714], [-1.654, 7.949, 18.753], [-6.946, 5.208, 18.614], [-5.257, 7.968, 18.693], [-10.427, 5.252, 18.65], [-8.639, 7.952, 18.621], [-3.561, 8.545, 21.493], [-1.811, 5.823, 21.493], [-7.062, 8.545, 21.493], [-5.312, 5.823, 21.493], [-10.563, 8.545, 21.493], [-8.813, 5.823, 21.493], [-3.561, 4.916, 24.251], [-1.811, 7.638, 24.251], [-7.062, 4.916, 24.251], [-5.312, 7.638, 24.251], [-10.563, 4.916, 24.251], [-8.813, 7.638, 24.251]]}, "run_times": ["search of a film's placings with PET-MAD (72 atoms): 51 s on 16 vCPUs (AMD EPYC).", "r²SCAN+rVV10 relaxation of a slab, 5 runs (24 to 72 atoms): 43 to 167 s each on 16 vCPUs (AMD EPYC).", "r²SCAN+rVV10 levels of a slab (72 atoms): 40 s on 16 vCPUs (AMD EPYC)."]}